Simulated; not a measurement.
{"formula": "MgAs2O6", "space_group": "P-31m", "property": "refractive index and optical absorption", "method": {"name": "r²SCAN by independent particles, moved to HSE06's gap, without excitons, local fields, phonons or spin–orbit coupling", "program": "dft", "known_error": "In our tests on 54 crystals with direct gaps over 1.2 eV, it missed the refractive index measured below the gap by 3% on average, while Abbe numbers were about a quarter too high, and absorption near the edge was often only half the measured."}, "notes": ["The remaining notes are on the crystal's structure and ground state.", "The gap in r²SCAN is typically 20 to 30% too narrow, by our tests."], "caution": "The crystal's structure or ground state is in some doubt; see the notes after the results.", "structure": {"cell": {"a": 4.772, "c": 4.546}, "sites": [["Mg", "1a", 0, 0, 0], ["As", "2d", "1/3", "2/3", 0.5], ["O", "6k", 0.3631, 0, 0.2774]], "relaxed_in": "r²SCAN", "starting_structure": "a calculated one, made by putting other elements into a structure from the Materials Project or the Crystallography Open Database and relaxing it with the learned potential PET-OMat"}, "values": {"refractive_index_at_long_wavelengths": 1.83, "electronic_permittivity": 3.37, "refractive_index_at_589_nm": 1.86, "refractive_index_at_589_nm_by_polarisation": {"across c": 1.88, "along c": 1.8}, "birefringence_at_long_wavelengths": 0.081, "birefringence_at_589_nm": 0.084, "abbe_number": 59, "onset_of_direct_absorption_at_1_per_μm_eV": 5.47, "onset_above_band_gap_eV": 0.18, "onset_of_direct_absorption_at_10_per_μm_eV": 6.36, "direct_absorption_at_589_nm_per_μm": 0, "efficiency_of_an_ideal_solar_cell_0.5_μm_thick_by_direct_absorption_percent": 0.0}, "ground_state": {"method": "r²SCAN", "program": "dft", "energy_above_hull_meV_per_atom": 0, "magnetic_order": "none"}, "notes_on_the_results": {"notes": ["Every transition is moved up by 1.23 eV, which makes the least direct gap 5.41 eV, as in HSE06. The band gap in HSE06 is 5.29 eV, and without phonons nothing is absorbed between the two.", "The transition across r²SCAN's least direct gap, at Γ, is allowed: its Kane energy 2|p|²/m is 1.71 eV, as a mean over polarisations (0.00 across c and 5.1 along c).", "Some polarisation reaches 1 per μm at 5.42 eV, and at 5.82 eV all of them do, a spread of 0.40 eV. By axis, it is first reached at 5.82 eV across c and 5.42 eV along c.", "Up to 12 eV, the mean ε₂, smoothed, has a peak of 1.9 at 7.5 eV.", "The onsets share the error of HSE06's gap. In our tests on crystals other than halides to which it gave 4 to 6 eV, HSE06 missed 14 measured band gaps by 0.4 eV on average, nearly always too narrow, and 28 edges of absorption by as much, either way.", "The remaining notes are on the crystal's structure and ground state.", "Learned potentials relaxed some other structures of this formula and put them higher, and DFT didn't calculate them, so one may still be lower."]}, "run_times": {"this_property": ["HSE06 single point with band energies (9 atoms, 4×4×4 k-mesh, bands at 3 k-points): 8 s on 16 vCPUs (AMD EPYC).", "r²SCAN single point with independent-particle optics, 2 runs (9 atoms, 6×6×6 k-mesh): 8 s (1 k-point for the optics, 15 empty bands) and 4.3 min (23 empty bands) on 4 vCPUs (AMD EPYC).", "Together these used 20 vCPU-minutes."]}}